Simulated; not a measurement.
{"formula": "TlGeBr2Cl", "space_group": "Cm", "property": "relaxed structure and formation energy", "method": {"name": "r²SCAN+rVV10", "program": "our DFT code", "known_error": "On layered crystals in our tests, it missed measured formation enthalpies by 0.08 eV per atom and volumes by 1.9% on average. Its competing phases and elements may have used any of our builds. Put on one zero, their energies agreed within 0.13 meV per atom in nine of ten, but about one magnetic run in fifty ended in another state."}, "notes": ["The values with spin–orbit coupling rest on a further run, with no atom moved. All the others leave it out. In our tests on six compounds, our DFT code and VASP differed by 0.01 eV per atom on average in the coupling's effect on the formation energy.", "The hull is built from a list of measured and predicted phases of these elements, in the same method. Most of those were relaxed by a learned potential and then loosely by DFT, which in a few left the potential's cell as it was.", "Without spin–orbit coupling, which lowers free atoms of Tl, Pb, Bi and Po, the cohesive energy is too high.", "Our list of phases has no other structure of this formula, so none was compared.", "Without spin–orbit coupling, the gap in r²SCAN+rVV10 of a halide of Tl or Pb is typically about 10% too narrow."], "caution": "Some of these results are doubtful; see the notes after them.", "values": {"formation_energy_eV_per_atom": -0.821, "energy_above_hull_meV_per_atom": 46, "cohesive_energy_eV_per_atom": 2.96, "band_gap_eV": 1.03, "gap_is_direct": true, "least_direct_gap_eV": 1.03, "density_g_per_cm3": 4.86, "volume_Å3_per_atom": 32.3, "magnetic_order": "none", "formation_energy_with_spin_orbit_eV_per_atom": -0.781, "band_gap_with_spin_orbit_eV": 0.99, "least_direct_gap_with_spin_orbit_eV": 0.99, "dimensions_of_bonding": 2, "is_polar": true, "nearest_neighbours_Å": {"Ge–Cl": 2.34, "Ge–Br": 2.57, "Tl–Cl": 3.22}, "neighbours": {"Tl": "1 Cl at 3.22 Å and 2 Br at 3.33 Å [TlClBr₂, with angles of 70 and 71°; 2 more Br at 3.70 Å]", "Ge": "2 Cl at 2.34 and 2.98 Å and 4 Br (2 at 2.57 and 2 at 2.99 Å)", "Br": "2 Ge at 2.57 and 2.99 Å (170° apart) and 1 Tl at 3.33 Å", "Cl": "2 Ge at 2.34 and 2.98 Å and 1 Tl at 3.22 Å"}, "lowest_mixture_of_other_formulas": [{"formula": "TlGeBr3", "space_group": "P2_12_12_1", "share_of_atoms": 0.667, "formation_energy_eV_per_atom": -0.75, "structure_is_by_analogy": true}, {"formula": "TlGeCl3", "space_group": "P2_1/m", "share_of_atoms": 0.333, "formation_energy_eV_per_atom": -1.101, "structure_is_from": "Alexandria"}], "energy_above_that_mixture_meV_per_atom": 46}, "structure": {"cell": {"a": 8.033, "b": 7.645, "c": 5.286, "beta": 95.76}, "sites": [["Tl", "2a", 0, 0, 0], ["Ge", "2a", 0.4409, 0, 0.5374], ["Br", "4b", 0.1598, 0.253, 0.571], ["Cl", "2a", 0.4026, 0, 0.0921]], "relaxed_in": "r²SCAN+rVV10", "before_relaxation": {"source": "a calculated one, made by putting other elements into a structure from the Materials Project or the Crystallography Open Database and relaxing it with the learned potential PET-OMat", "space_group": "Cm", "cell": {"a": 8.854, "b": 7.766, "c": 5.461, "beta": 92.64}, "sites": [["Tl", "2a", 0, 0, 0], ["Ge", "2a", 0.3969, 0, 0.4726], ["Br", "4b", 0.0903, 0.2536, 0.4928], ["Cl", "2a", 0.3552, 0, 0.0358]]}}, "notes_on_the_results": {"notes": ["DFT reaches this structure both by itself and after a learned potential has taken the relaxation's first steps. No distortion of lower symmetry was looked for, except any that an order of spins or orbitals brings, so the crystal may be unstable against one.", "The crystal's relaxation moved far from the starting structure.", "Through its 2 Br and 1 Cl, Tl shares a face with 1 Ge, and corners with 3 Ge. Through its 4 Br and 2 Cl, Ge shares a face with 1 Tl, and corners with 3 Tl and 6 Ge (Ge–Cl/Br–Ge 167 to 170°).", "The strongest bonds, judged by their lengths, form layers, and the shortest contact between those is Ge–Cl at 2.98 Å.", "The formation energy is relative to hcp Tl, diamond Ge, solid Br₂ and Cl₂ molecules.", "No moments survive from a start with parallel spins.", "The band gap is direct, at the zone-boundary point k = (1, 0, −0.5). Here k is in the reciprocal axes of the conventional cell."]}, "run_times": {"relaxation_and_ground_state": ["Our DFT code, r²SCAN+rVV10 single point, 3 runs (5 atoms): from 4 s (36 k-points) to 14 s (54 k-points, spin-polarised) on 4 vCPUs, summing to 31 s.", "Our DFT code, r²SCAN+rVV10 relaxation, 3 runs (5 atoms): from 7 s (36 k-points, 7 steps) to 23 s (48 k-points, 7 steps) on 4 vCPUs, summing to 41 s.", "Our DFT code, r²SCAN+rVV10 relaxation (5 atoms, 250 k-points, 8 steps): 9 s on 16 vCPUs (AMD EPYC).", "Our DFT code, r²SCAN+rVV10 single point with band energies, 2 runs (5 atoms, 54 k-points): 6 s (bands at 24 k-points) and 18 s (bands at 125 k-points) on 4 vCPUs.", "Our DFT code, r²SCAN+rVV10+SOC single point with band energies (5 atoms, 36 k-points, bands at 9 k-points): 14 s on 4 vCPUs (Intel Xeon).", "Together these used 9.7 vCPU-minutes."]}}